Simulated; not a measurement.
{"molecule": "WF5(NCO)", "what": "How pentafluoro(isocyanato)tungsten ionises, takes up an electron and breaks into ions, in the gas", "formula": "CF5NOW", "ligands": {"NCO": "isocyanato"}, "about": "Each species is calculated as one molecule in vacuum, in its lowest form found. Molecules are chosen to fill series, and some have never been made.", "series": ["The ions of WF5X, in the gas", "Ions by the loss of F from WF5X, in the gas", "Ions by the loss of X from WF5X, in the gas"], "method": {"program": "PySCF 2.15.1, with density fitting. Our own code converges most of its orbitals, by direct minimisation, moves the atoms, and does some of its sums in a faster order.", "structures": "Relaxed in ωB97X-D3(BJ) and def2-TZVP (def2-SVP on C and H past 12 atoms), with core potentials beyond Kr, and with diffuse s and p functions for an anion. Differences of its forces gave the harmonic vibrations. Hirshfeld's charges and spins rest on spherical, spin-restricted Hartree–Fock atoms in their ground configurations, with fractional fillings.", "search": "A neutral's shapes, conformers and spins were searched with the learned potential OrbMol-v2, and then with DFT. Each ion was relaxed in its likely spins, first in def2-SVP, from the neutral's structure, from forms that the potential proposed and, with up to 8 atoms, from stretched and bent ones. It's the lowest form that any start reached, even if its bonds changed. Other isomers weren't searched for, and may lie lower.", "energies": "Differences of single points on those structures, with all electrons and scalar relativity (X2C), in x2c-TZVPPall with diffuse s, p and d functions (on H, x2c-TZVPall with a diffuse s). Each electronic state is the lowest found in ωB97X-D3(BJ), and the other methods start from it. Open shells are unrestricted, and so is a singlet where that was found to lower it. The main method is ωB97M-V, whose VV10 term is added after convergence, and B2GP-PLYP is a double hybrid. Each species has the spin that is lowest in ωB97M-V, unless all three other functionals put another lower. PBE0, and r²SCAN more so, tend to spread a hole or an extra electron too widely, which makes such ions too stable. An anion counts only if it holds its electron, in ωB97M-V and at its own structure, since the energy of one that doesn't depends on the basis.", "shared_terms": "Every method's value includes the same spin–orbit shift, from two-component X2C with Boettger's screening, in a split-valence basis, with 30% exact and 70% non-collinear Slater exchange, whose spin part is scaled where a transition metal's spin would otherwise change. In tests that scaling itself lowered a state by up to 0.14 eV (2% of an ionisation energy), and which states had it isn't recorded. The shift can also miss much of a degenerate level's lowering, which matters most in small radicals of heavy metals. Adiabatic values and thresholds are for 0 K, with the same unscaled zero-point energies. Vertical ones have none. An affinity is positive where the anion lies below the neutral.", "neutrals_whose_search_was_refined_in_PBE0-D3(BJ)_in_dft": ["WF5(NCO)", "WF5", "NCO"]}, "checks_against_measurements": ["On 24 measured vertical ionisation energies of transition metals' compounds (d⁰ and d¹⁰ halides and oxides, metallocenes and two carbonyls), ωB97M-V is off by a mean of 0.22 eV (2.3%), which passes the limit of 5% that was set beforehand, as do its trends. It had no case like this one, so this counts as unchecked.", "On 23 measured adiabatic ionisation energies of transition metals' compounds (small oxides, carbonyls, Cp compounds and three monofluorides), ωB97M-V is off by a mean of 0.22 eV (2.9%), which passes the limit of 5% that was set beforehand, as do its trends. It had no case like this one, so this counts as unchecked.", "On 36 measured adiabatic electron affinities of transition metals' compounds (mostly oxides and carbonyls, with only two halides), ωB97M-V is off by a mean of 0.20 eV (9.8%), which passes the limit of 12% that was set beforehand, as do its trends. It had no case like this one, so this counts as unchecked.", "On 14 measured vertical detachment energies (two thirds of them of metal halides' closed-shell anions), ωB97M-V is off by a mean of 0.13 eV (2.7%), but that is too few to judge. It gave no value for 1 more. Its mean signed error is -2.0%, and its largest is 0.22 eV. Its differences between related molecules are 17% off, and 5 of the 5 that are clearly not zero have the right sign. The other methods' mean errors are PBE0-D3(BJ) 11.1% on 14, r²SCAN-D4 15.0% on 14, B2GP-PLYP-D3(BJ) 5.4% on 14, CCSD(T) 1.2% on 14.", "On 16 measured thresholds of dissociative ionisation (of halomethanes, three hydrides and three carbonyls), ωB97M-V is off by a mean of 0.25 eV (2.1%), which passes the limit of 3% that was set beforehand, as do its trends. It had no case like this one, so this counts as unchecked.", "Vertical affinities and the other thresholds have no check of their own."], "check_of_the_search": "120 of these molecules, of up to 25 atoms, were drawn at random and calculated again from other starts, with twice the search. Of 63 main-group ones, 59 kept their ionisation energies and adiabatic affinity within 0.05 eV (about 0.5% of an ionisation energy), and in 1 a value changed by over 0.2 eV or only one search found the ion. Of 57 with a transition metal, 54 kept their ionisation energies and adiabatic affinity within 0.05 eV (about 0.5% of an ionisation energy), and in none a value changed by over 0.2 eV or only one search found the ion.", "check_in_a_second_code": "Psi4 1.11 repeated ωB97M-V's single points for 56 small molecules drawn at random, from its own first guess and with no search for the electronic state. Of 99 adiabatic ionisation energies and affinities, 88 agree within 0.02 eV (about 0.2% of an ionisation energy, or 1% of an affinity), and 9 differ by over 0.1 eV. In 8 of those Psi4's total energies are the higher, as they would be if it stopped in a higher state. The median difference is 0.3 meV. ", "doubts": ["Some of these results are doubtful; see the notes after them."], "ionisation": {"vertical_ionisation_energy": {"eV": {"ωB97M-V": 12.33, "PBE0-D3(BJ)": 12.29, "r²SCAN-D4": 12.08, "B2GP-PLYP-D3(BJ)": 12.47}, "agreement": "They agree on its sign, and span 0.39 eV (3% of ωB97M-V's).", "of_which_eV": {"spin–orbit": 0.0}}, "adiabatic_ionisation_energy": {"eV": {"ωB97M-V": 11.25, "PBE0-D3(BJ)": 11.29, "r²SCAN-D4": 11.21, "B2GP-PLYP-D3(BJ)": 11.43}, "agreement": "They agree on its sign, and span 0.22 eV (2% of ωB97M-V's).", "of_which_eV": {"zero-point": -0.04, "spin–orbit": 0.0}}, "the_ion's_relaxation_from_the_neutral's_structure_in_ωB97M-V_eV": -1.04, "the_orbital_that_is_emptied_in_ωB97M-V": {"percent_on": {"N 2p": 55, "O 2p": 31, "F 2p": 9}, "rms_radius_Å": 1.7, "without_that_electron_it_is_a": "doublet"}}, "attachment": {"vertical_electron_affinity": {"eV": {"ωB97M-V": 3.0, "PBE0-D3(BJ)": 2.82, "r²SCAN-D4": 2.48, "B2GP-PLYP-D3(BJ)": 2.77}, "agreement": "They agree on its sign, and span 0.52 eV (17% of ωB97M-V's).", "of_which_eV": {"spin–orbit": 0.16}}, "adiabatic_electron_affinity": {"eV": {"ωB97M-V": 3.45, "PBE0-D3(BJ)": 3.17, "r²SCAN-D4": 2.87, "B2GP-PLYP-D3(BJ)": 3.21}, "agreement": "They agree on its sign, and span 0.58 eV (17% of ωB97M-V's).", "of_which_eV": {"zero-point": 0.06, "spin–orbit": 0.1}}, "anion's_vertical_detachment_energy": {"eV": {"ωB97M-V": 4.01, "PBE0-D3(BJ)": 3.73, "r²SCAN-D4": 3.3, "B2GP-PLYP-D3(BJ)": 3.69}, "agreement": "They agree on its sign, and span 0.71 eV (18% of ωB97M-V's).", "of_which_eV": {"spin–orbit": 0.13}}, "the_ion's_relaxation_from_the_neutral's_structure_in_ωB97M-V_eV": -0.44, "the_extra_electron's_orbital_in_the_relaxed_anion_in_ωB97M-V": {"percent_on": {"W 5d": 64, "F 2p": 20, "beyond the free atoms' filled and partly filled shells": 5}, "rms_radius_Å": 1.6, "without_that_electron_it_is_a": "singlet"}}, "breaking": {"a_threshold_is": "The least energy that an electron has to bring, for two parts at rest in their lowest forms. An ion can appear later than that, since no barrier or rate of breaking is calculated, and attachment happens only at the molecule's resonances, which aren't calculated either. A negative threshold means that the step gives out energy. To break a bond into neutrals or an ion pair, an electron usually has to excite the molecule first, which can take several eV more than the energy given. Only the breaks that are listed were calculated, and another, such as one within a ligand or the loss of H2 or HX, may need less.", "breaks": [{"parts": [{"species": "WF4(NCO)", "name": "tetrafluoro(isocyanato)tungsten", "spins": {"WF4(NCO)": "doublet", "WF4(NCO)⁺": "singlet", "WF4(NCO)⁻": "triplet"}, "in_ωB97M-V_eV": {"adiabatic ionisation energy": 8.51, "adiabatic electron affinity": 2.66}}, {"species": "F", "name": "fluorine atom", "spins": {"F": "doublet", "F⁺": "triplet", "F⁻": "singlet"}, "in_ωB97M-V_eV": {"adiabatic ionisation energy": 17.43, "adiabatic electron affinity": 3.34}}], "thresholds": [{"bond dissociation energy at 0 K": "WF5(NCO) → WF4(NCO) + F", "eV": {"ωB97M-V": 4.68, "PBE0-D3(BJ)": 4.77, "r²SCAN-D4": 5.22, "B2GP-PLYP-D3(BJ)": 4.88}, "agreement": "They agree on its sign, and span 0.54 eV (12% of ωB97M-V's).", "of_which_eV": {"zero-point": -0.09, "spin–orbit": -0.07}}, {"dissociative ionisation": "e⁻ + WF5(NCO) → WF4(NCO)⁺ + F + 2 e⁻", "eV": {"ωB97M-V": 13.19, "PBE0-D3(BJ)": 13.1, "r²SCAN-D4": 13.3, "B2GP-PLYP-D3(BJ)": 13.16}, "agreement": "They agree on its sign, and span 0.20 eV (2% of ωB97M-V's).", "of_which_eV": {"zero-point": -0.05, "spin–orbit": -0.04}, "dissociation_energy_of_WF5(NCO)⁺_into_these_in_ωB97M-V_eV": 1.95}, {"dissociative ionisation": "e⁻ + WF5(NCO) → WF4(NCO) + F⁺ + 2 e⁻", "eV": {"ωB97M-V": 22.11, "PBE0-D3(BJ)": 22.2, "r²SCAN-D4": 22.74, "B2GP-PLYP-D3(BJ)": 22.25}, "agreement": "They agree on its sign, and span 0.63 eV (3% of ωB97M-V's).", "of_which_eV": {"zero-point": -0.09, "spin–orbit": -0.07}, "dissociation_energy_of_WF5(NCO)⁺_into_these_in_ωB97M-V_eV": 10.86}, {"dissociative attachment": "e⁻ + WF5(NCO) → WF4(NCO)⁻ + F", "eV": {"ωB97M-V": 2.02, "PBE0-D3(BJ)": 2.27, "r²SCAN-D4": 2.96, "B2GP-PLYP-D3(BJ)": 2.33}, "agreement": "They agree on its sign, and span 0.94 eV (47% of ωB97M-V's).", "of_which_eV": {"zero-point": -0.14, "spin–orbit": -0.04}, "dissociation_energy_of_WF5(NCO)⁻_into_these_in_ωB97M-V_eV": 5.46}, {"dissociative attachment": "e⁻ + WF5(NCO) → WF4(NCO) + F⁻", "eV": {"ωB97M-V": 1.35, "PBE0-D3(BJ)": 1.55, "r²SCAN-D4": 1.93, "B2GP-PLYP-D3(BJ)": 1.52}, "agreement": "They agree on its sign, and span 0.58 eV (43% of ωB97M-V's).", "of_which_eV": {"zero-point": -0.09, "spin–orbit": -0.07}, "dissociation_energy_of_WF5(NCO)⁻_into_these_in_ωB97M-V_eV": 4.79}, {"ion pair": "e⁻ + WF5(NCO) → WF4(NCO)⁺ + F⁻ + e⁻", "eV": {"ωB97M-V": 9.86, "PBE0-D3(BJ)": 9.88, "r²SCAN-D4": 10.01, "B2GP-PLYP-D3(BJ)": 9.81}, "agreement": "They agree on its sign, and span 0.20 eV (2% of ωB97M-V's).", "of_which_eV": {"zero-point": -0.05, "spin–orbit": -0.04}}]}, {"parts": [{"species": "WF5", "name": "tungsten pentafluoride", "spins": {"WF5": "doublet", "WF5⁺": "singlet", "WF5⁻": "triplet"}, "in_ωB97M-V_eV": {"adiabatic ionisation energy": 9.18, "adiabatic electron affinity": 2.35}}, {"species": "NCO", "name": "the neutral radical of the isocyanato ligand", "spins": {"NCO": "doublet", "NCO⁺": "triplet", "NCO⁻": "singlet"}, "in_ωB97M-V_eV": {"adiabatic ionisation energy": 11.67, "adiabatic electron affinity": 3.48}}], "thresholds": [{"bond dissociation energy at 0 K": "WF5(NCO) → WF5 + NCO", "eV": {"ωB97M-V": 3.55, "PBE0-D3(BJ)": 3.78, "r²SCAN-D4": 4.05, "B2GP-PLYP-D3(BJ)": 3.95}, "agreement": "They agree on its sign, and span 0.50 eV (14% of ωB97M-V's).", "of_which_eV": {"zero-point": -0.14, "spin–orbit": -0.09}}, {"dissociative ionisation": "e⁻ + WF5(NCO) → WF5⁺ + NCO + 2 e⁻", "eV": {"ωB97M-V": 12.73, "PBE0-D3(BJ)": 12.79, "r²SCAN-D4": 12.75, "B2GP-PLYP-D3(BJ)": 12.95}, "agreement": "They agree on its sign, and span 0.22 eV (2% of ωB97M-V's).", "of_which_eV": {"zero-point": -0.08, "spin–orbit": -0.02}, "dissociation_energy_of_WF5(NCO)⁺_into_these_in_ωB97M-V_eV": 1.48}, {"dissociative ionisation": "e⁻ + WF5(NCO) → WF5 + NCO⁺ + 2 e⁻", "eV": {"ωB97M-V": 15.22, "PBE0-D3(BJ)": 15.5, "r²SCAN-D4": 15.79, "B2GP-PLYP-D3(BJ)": 15.66}, "agreement": "They agree on its sign, and span 0.57 eV (4% of ωB97M-V's).", "of_which_eV": {"zero-point": -0.17, "spin–orbit": -0.09}, "dissociation_energy_of_WF5(NCO)⁺_into_these_in_ωB97M-V_eV": 3.97}, {"dissociative attachment": "e⁻ + WF5(NCO) → WF5⁻ + NCO", "eV": {"ωB97M-V": 1.2, "PBE0-D3(BJ)": 1.54, "r²SCAN-D4": 1.93, "B2GP-PLYP-D3(BJ)": 1.68}, "agreement": "They agree on its sign, and span 0.73 eV (61% of ωB97M-V's).", "of_which_eV": {"zero-point": -0.17, "spin–orbit": -0.03}, "dissociation_energy_of_WF5(NCO)⁻_into_these_in_ωB97M-V_eV": 4.65}, {"dissociative attachment": "e⁻ + WF5(NCO) → WF5 + NCO⁻", "eV": {"ωB97M-V": 0.06, "PBE0-D3(BJ)": 0.37, "r²SCAN-D4": 0.7, "B2GP-PLYP-D3(BJ)": 0.36}, "agreement": "They agree on its sign, and span 0.64 eV (1067% of ωB97M-V's).", "of_which_eV": {"zero-point": -0.12, "spin–orbit": -0.09}, "dissociation_energy_of_WF5(NCO)⁻_into_these_in_ωB97M-V_eV": 3.51}, {"ion pair": "e⁻ + WF5(NCO) → WF5⁺ + NCO⁻ + e⁻", "eV": {"ωB97M-V": 9.25, "PBE0-D3(BJ)": 9.38, "r²SCAN-D4": 9.4, "B2GP-PLYP-D3(BJ)": 9.35}, "agreement": "They agree on its sign, and span 0.15 eV (2% of ωB97M-V's).", "of_which_eV": {"zero-point": -0.06, "spin–orbit": -0.02}}]}], "notes": ["In ωB97M-V the lowest dissociative ionisation here is e⁻ + WF5(NCO) → WF5⁺ + NCO + 2 e⁻, at 12.73 eV. It's the lowest in the other methods too.", "In ωB97M-V the lowest dissociative attachment here is e⁻ + WF5(NCO) → WF5 + NCO⁻, at 0.06 eV. It's the lowest in the other methods too."]}, "structures": [{"species": "WF5(NCO)", "spin": "singlet", "in_ωB97X-D3(BJ)": {"parts": [{"part": "W", "count": 1, "Hirshfeld_charge_e": 0.97}, {"part": "F", "count": 5, "distances_Å": {"W–F": 1.841}, "Hirshfeld_charge_e": -0.17}, {"part": "NCO", "count": 1, "distances_Å": {"W–N": 1.923}, "Hirshfeld_charge_e": -0.11}], "angles_degrees": {"F–W–F": [89, 90, 178], "F–W–N": [91, 180]}, "zero_point_energy_eV": 0.707, "atoms_Å": "W 0.000 0.000 0.000; F 1.385 1.035 0.633; F 0.702 -1.439 0.919; F -1.353 -1.096 -0.600; F 1.026 -0.472 -1.454; F -0.993 0.412 1.495; O -1.765 3.308 -2.077; C -1.266 2.423 -1.527; N -0.743 1.497 -0.952"}}, {"species": "WF5(NCO)⁺", "spin": "doublet", "⟨S²⟩_in_ωB97M-V": 0.77, "starts_relaxed": {"by the learned potential": 20, "by DFT": 2}, "in_ωB97X-D3(BJ)": {"parts": [{"part": "W", "count": 1, "Hirshfeld_charge_e": 1.1, "Hirshfeld_spin": 0.01}, {"part": "F", "count": 4, "distances_Å": {"W–F": 1.812}, "Hirshfeld_charge_e": -0.1, "Hirshfeld_spin": 0.02}, {"part": "F", "count": 1, "distances_Å": {"W–F": 1.781}, "Hirshfeld_charge_e": -0.06, "Hirshfeld_spin": 0.0}, {"part": "NCO", "count": 1, "distances_Å": {"W–N": 2.207}, "Hirshfeld_charge_e": 0.36, "Hirshfeld_spin": 0.96}], "angles_degrees": {"F–W–F": [89, 94, 101, 158, 171], "F–W–N": [79, 86, 180]}, "zero_point_energy_eV": 0.67, "atoms_Å": "W 0.000 0.000 0.000; F 1.179 1.312 0.412; F 0.687 -1.372 0.904; F -1.447 -0.780 -0.763; F 0.947 -0.340 -1.508; F -1.052 0.552 1.370; O -1.843 3.515 -2.287; C -1.364 2.631 -1.721; N -0.857 1.695 -1.124"}}, {"species": "WF5(NCO)⁻", "spin": "doublet", "⟨S²⟩_in_ωB97M-V": 0.75, "starts_relaxed": {"by the learned potential": 20, "by DFT": 2}, "in_ωB97X-D3(BJ)": {"parts": [{"part": "W", "count": 1, "Hirshfeld_charge_e": 0.72, "Hirshfeld_spin": 0.76}, {"part": "F", "count": 3, "distances_Å": {"W–F": 1.919}, "Hirshfeld_charge_e": -0.29, "Hirshfeld_spin": 0.06}, {"part": "F", "count": 2, "distances_Å": {"W–F": 1.864}, "Hirshfeld_charge_e": -0.22, "Hirshfeld_spin": 0.0}, {"part": "NCO", "count": 1, "distances_Å": {"W–N": 2.031}, "Hirshfeld_charge_e": -0.42, "Hirshfeld_spin": 0.08}], "angles_degrees": {"F–W–F": [89, 90, 178, 180], "F–W–N": [90, 91, 180]}, "zero_point_energy_eV": 0.644, "atoms_Å": "W 0.000 0.000 0.000; F 1.433 1.094 0.658; F 0.736 -1.486 0.956; F -1.406 -1.143 -0.631; F 1.031 -0.434 -1.491; F -1.036 0.447 1.483; O -1.803 3.396 -2.143; C -1.297 2.484 -1.576; N -0.788 1.576 -1.009"}}], "notes_on_the_results": {"doubts": ["ωB97M-V lies 0.34 eV outside the other functionals' range for e⁻ + WF5(NCO) → WF5⁻ + NCO, so the main value is unsure. In smaller compounds of transition metals where it did so, CCSD(T) usually lay towards the others."]}, "run_times": ["ωB97X-D3(BJ) relaxations of a neutral species, with its vibrations, and its single points in four functionals and with spin–orbit coupling, and its ions at that structure, its Hartree–Fock orbitals and its dipole in small fields, in PySCF, 3 runs (6 to 9 atoms): 899 to 1,689 s each on 8 vCPUs (AMD EPYC).", "search over the ions' shapes, conformers and spins, with the learned potential OrbMol-v2, 4 runs (3 to 9 atoms): 12 to 55 s each on 4 vCPUs (AMD EPYC).", "ωB97X-D3(BJ) relaxations of a cation, with its vibrations, and its single points in four functionals and with spin–orbit coupling, in PySCF, 3 runs (6 to 9 atoms): 441 to 1,205 s each on 8 vCPUs (AMD EPYC).", "ωB97X-D3(BJ) relaxations of an anion, with its vibrations, and its single points in four functionals and with spin–orbit coupling, in PySCF, 3 runs (6 to 9 atoms): 1,413 to 2,734 s each on 8 vCPUs (AMD EPYC).", "search over shapes, conformers and spins, with the learned potential OrbMol-v2 (8 atoms): 28 s on 4 vCPUs (AMD EPYC).", "ωB97X-D3(BJ) relaxations of a neutral species, with its vibrations, and its single points in four functionals and with spin–orbit coupling, and its ions at that structure, its Hartree–Fock orbitals and its dipole in small fields, in PySCF, 2 runs (1 to 3 atoms): 14 to 92 s each on 4 vCPUs (AMD EPYC).", "ωB97X-D3(BJ) relaxations of a cation, with its vibrations, and its single points in four functionals and with spin–orbit coupling, in PySCF, 2 runs (1 to 3 atoms): 10 to 102 s each on 4 vCPUs (AMD EPYC).", "ωB97X-D3(BJ) relaxations of an anion, with its vibrations, and its single points in four functionals and with spin–orbit coupling, in PySCF, 2 runs (1 to 3 atoms): 13 to 67 s each on 4 vCPUs (AMD EPYC)."]}